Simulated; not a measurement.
{"title": "HF replacing NH₂ on (*N)₂(*NH)Ge(NH₂), with H₂O as the proton's relay, on β-Si₃N₄(0001) with 6.0 NH₂ and 6.0 NH per nm²", "sort": "exchange of an end group", "process": "chemical etching, by neutral molecules or atoms in a vacuum, with no ions, light or solvent", "equation": "(*N)₂(*NH)Ge(NH₂) + HF(g) + H₂O(g) → (*N)₂(*NH)GeF + H₂O(g) + NH₃(g)", "notation": "A star marks an atom that is bound to the rest of the solid, a dot a dangling bond, and (g) one molecule or atom in the gas.", "surface": "β-Si₃N₄(0001) with 6.0 NH₂ and 6.0 NH per nm². Ge took the place of the reacting Si atom.", "molecules": ["HF, hydrogen fluoride", "H₂O, water"], "series": [{"series": "A molecule breaks one of a surface atom's bonds (the etchant: HF; the surface: β-Si₃N₄(0001) with 6.0 NH₂ and 6.0 NH per nm²; the site: 1; the bond: to NH₂; the atom's end groups: (NH₂); the atom's bonds to the solid: 3; the reacting element: Ge)", "what_changes": "the proton's relay", "here": "H₂O"}, {"series": "A molecule breaks one of a surface atom's bonds (the etchant: HF; the proton's relay: H₂O; the surface: β-Si₃N₄(0001) with 6.0 NH₂ and 6.0 NH per nm²; the site: 1; the bond: to NH₂; the atom's end groups: (NH₂); the atom's bonds to the solid: 3)", "what_changes": "the reacting element", "here": "Ge"}], "method": {"slab": "The slab was cut from the bulk crystal, with five atomic planes. Its lowest layers are held at the bulk's places, and their cut bonds are capped with H. Its top was annealed with the learned potential PET-MAD-S 1.6, and r²SCAN+rVV10 then chose among several forms. For this record DFT relaxed all but the 60 held atoms of the slab's 159 (GeSi₄₄N₆₉H₄₅), in a periodic cell of 13.16 by 13.16 Å at 120° (1.50 nm²) that is 25 Å high. The cell's sides and the held atoms' places were set beforehand, with our DFT code, another plane-wave PAW code.", "dft": "Plane-wave PAW DFT in VASP 6.6.1, with a cutoff of 500 eV, the Γ point alone, Gaussian smearing of 0.01 eV and a dipole correction. Each gas is one molecule in a box, at the same cutoff. The PAW datasets are VASP's F_GW_new, Ge_d, H_GW, N_GW_new, O_GW_new and Si, whose projectors are applied in real space on slabs. Structures were converged on r²SCAN+rVV10's own forces, to 0.03 eV/Å unless a doubt says otherwise, by our optimiser, in which a learned potential only chooses the next point. Each energy is then a single point from a fresh start, with its total moment held at a whole number. Where a closed shell on a slab had orbitals that polarise easily, or a narrow gap, a start with opposed moments was tried too, and a triplet if that won, if the gap was narrow or, in r²SCAN+rVV10, if one atom had filled and empty levels close together. A molecule with a small gap was tried at other total moments. Other methods began from r²SCAN+rVV10's moments, and on a slab kept an open shell's total. The lowest state is given, and that search can miss a lower one. The values in HSE06-D3(BJ), rev-vdW-DF2 and RPBE are such single points on r²SCAN+rVV10's structures, and not those methods' own minima or saddles. RPBE has no dispersion term, so can put a state that dispersion binds, as it does a large adsorbed molecule, far too high. Short launches in RPBE start each run, seed its spins, and print the charges of r²SCAN+rVV10's orbitals, which they then hold still. Their energies and forces, of which VASP can warn, aren't used. HSE06's exact exchange is on VASP's coarser grid (PRECFOCK = Fast), which by an estimate puts about 1% of such cases off by 0.02 to 0.05 eV, or over 10% of a small value.", "search": "Paths were searched with the potential PET-MAD (PET-MAD-S 1.6, learned from r²SCAN without spin), with D3(BJ) added. From 1 choice of reacting atoms it relaxed 179 poses with the bonds half made, tried to climb from 31 of them to saddles, and drove the bonds from 16 other starts, and found 19 paths, repeats included. 7 of the lowest paths were then tried in DFT. The record gives one that runs downhill from the gas if there is one, and otherwise the lowest, preferring those without side reactions. Each saddle has a negative curvature in DFT, and was followed down on both sides. A lower path, or another reaction altogether, may exist. Any barrier between the gas and the path's start wasn't searched for in DFT. Beside those counts, a second search from 37 new starts, with another learned potential, offered DFT one further path. The lowest product was also sought by a second search, from new starts. Adsorbed forms were then sought again, by 353 relaxations on PET-MAD, this time also keeping those in which a proton passes to a base. Some began on the nearby NH₂ groups, which was only tried for hydrogen halides. DFT relaxed 6 of the new forms, which gave the adsorbed complex.", "clusters": "A value “on a cluster” is the slab's in HSE06-D3(BJ), plus the named method's less HSE06-D3(BJ)'s on H11FGeN4O, which is cut from each structure around the reacting atoms, with H on its 5 cut bonds. A gas is its own cluster. Those runs are PySCF's, all-electron and scalar-relativistic (X2C), with density fitting and no counterpoise correction. The functionals are in x2c-TZVPPall with added diffuse functions, and the VV10 and rVV10 terms are evaluated on densities that were converged without them. CCSD(T) is on restricted Hartree–Fock orbitals in x2c-TZVPPall, with a frozen core, and without the empty natural orbitals that MP2 and HSE06 hardly fill. MP2 adds those orbitals and the step to x2c-QZVPPall with diffuse functions, without extrapolating. Whatever the cluster leaves out, such as most of a molecule's binding by dispersion, stays the hybrid's. As a test of the cut, the change from r²SCAN+rVV10 to HSE06-D3(BJ) in the barrier differs by 0.09 eV between cluster and slab, or 9% of that value. In six steps of deposition, ωB97M-V's values on a cluster lay a mean 0.07 eV (6%) from its values on the whole slab in our DFT code, mostly binding more, and 0.19 eV (25%) for one adsorption.", "zero_point_terms": "They are harmonic, from the vibrations of 13 atoms at and around the reacting bonds, with all the others held. DFT's are from central differences of 0.03 Å, which soften the turning of an X–H, so that a free H₂'s or HF's reads up to about 200i cm⁻¹. "}, "known_errors": ["Where 17 saddles from the same search were set against experiments, mostly for small molecules on silicon and metals, r²SCAN+rVV10's energy from the gas was off by 0.38 eV on average (70% of their mean size), and too low in 16. Against seven measured activation energies of eliminations from silanes, halodisilanes and germanes in the gas, r²SCAN+rVV10 with zero-point terms was off by 0.18 eV on average (8%), and missed our mark on the changes between like reactions (0.28 eV off, or about 100% of their mean size). On those molecules ωB97M-V (7%) and CCSD(T) (5%) met our marks. The highest step of one atom's removal didn't predict the measured activation energies of eight whole etches of Si and SiO₂, and missed our mark. Three of those, all by halogens or their atoms, had a stage for which no path to a stable product was found, and the other five were off by 0.8 eV on average (about 80%). These checks, and any counts of repeated searches, are from calculations in our DFT code, another code. The quickest 26 of 28 steps that were searched afresh in both codes had the same sort of outcome, though in one a search found only a part of the path. Their r²SCAN+rVV10 barriers and other energies differed by a mean 0.018 eV (under 2%), and by at most 0.05 eV but for two reaction energies (0.13 and 0.28 eV), whose searches probably found different products. The other 2 weren't compared.", "In a random 44 steps with a whole barrier, a harder search from another seed moved that by a mean 0.04 eV (3%), and lowered no highest saddle by over 0.05 eV, but in two it found only a barrier 0.3 or 0.5 eV (5 or 48%) higher. Of eight with a partial or stray path, it lowered one by 1.05 eV (75% of those barriers' mean). Of 11 with no barrier, it gave a saddle in one. ", "Energies are electronic ones, extrapolated to no smearing, with no zero-point, thermal or entropy terms and no spin–orbit coupling. They hold for this slab and coverage, and the slab's size wasn't varied for this case.", "A lower adsorbed form may still lie nearby. "], "doubts": ["The crystal's own narrow channels run straight through the slab, to its held back."], "reacting_bonds": {"mechanism_searched": "The reacting Ge atom gains F, and the N atom from which it parts gains H. The proton goes by way of H₂O, which takes it and gives up one of its own.", "site_and_mechanism": "by a relay", "bonds_to_form": ["Ge85–F160", "O162–H161", "N133–H163"], "bonds_to_break": ["F160–H161", "O162–H163", "Ge85–N133"]}, "outcome": "Three saddles were found on the path.", "values": [{"quantity": "barrier", "definition": "The energy of saddle 2 less that of the adsorbed complex. It's the path's largest rise from a minimum to a later saddle. The path itself starts 0.24 eV above the latter, and no barrier between those two was calculated.", "eV": {"r²SCAN+rVV10": 0.93, "CCSD(T) on a cluster": 1.12, "HSE06-D3(BJ)": 0.99, "rev-vdW-DF2": 0.88, "RPBE": 1.01, "ωB97M-V on a cluster": 0.95}, "agreement": "The slab's 3 methods with dispersion span 0.11 eV, or 12% of r²SCAN+rVV10's value.", "zero_point_term_to_add_eV": {"r²SCAN+rVV10": 0.07}}, {"quantity": "saddle's energy from the gas", "definition": "The energy of saddle 2 less that of the reactants apart. It's negative where the saddle lies below the gas's level.", "eV": {"r²SCAN+rVV10": -0.64, "CCSD(T) on a cluster": -0.26, "HSE06-D3(BJ)": -0.43, "rev-vdW-DF2": -0.54, "RPBE": 0.29, "ωB97M-V on a cluster": -0.45}, "agreement": "The slab's 3 methods with dispersion agree on the sign, and span 0.21 eV, or 33% of r²SCAN+rVV10's value. RPBE, without dispersion, has the opposite sign to r²SCAN+rVV10.", "zero_point_term_to_add_eV": {"r²SCAN+rVV10": 0.25}}, {"quantity": "reverse barrier", "definition": "The energy of saddle 2 less that of the path's end. It's the largest such rise on the way back from the path's end.", "eV": {"r²SCAN+rVV10": 0.82, "CCSD(T) on a cluster": 0.97, "HSE06-D3(BJ)": 0.82, "rev-vdW-DF2": 0.73, "RPBE": 1.21, "ωB97M-V on a cluster": 0.83}, "agreement": "The slab's 3 methods with dispersion span 0.09 eV, or 11% of r²SCAN+rVV10's value.", "zero_point_term_to_add_eV": {"r²SCAN+rVV10": 0.08}}, {"quantity": "adsorption energy", "definition": "The energy of the adsorbed complex less that of the reactants apart. It's negative where the gas binds, before it reacts. Only places near the reacting sites were searched.", "eV": {"r²SCAN+rVV10": -1.57, "CCSD(T) on a cluster": -1.38, "HSE06-D3(BJ)": -1.42, "rev-vdW-DF2": -1.43, "RPBE": -0.72, "ωB97M-V on a cluster": -1.41}, "agreement": "The slab's 3 methods with dispersion agree on the sign, and span 0.15 eV, or 10% of r²SCAN+rVV10's value. RPBE, without dispersion, has the same sign as r²SCAN+rVV10.", "zero_point_term_to_add_eV": {"r²SCAN+rVV10": 0.17}}, {"quantity": "reaction energy", "definition": "The energy of the products apart less that of the reactants apart. It's negative where the step releases energy. The surface after was relaxed from this path's end, and may not be in its lowest form.", "eV": {"r²SCAN+rVV10": -0.65, "CCSD(T) on a cluster": -0.52, "HSE06-D3(BJ)": -0.53, "rev-vdW-DF2": -0.59, "RPBE": -0.81, "ωB97M-V on a cluster": -0.57}, "agreement": "The slab's 3 methods with dispersion agree on the sign, and span 0.12 eV, or 18% of r²SCAN+rVV10's value. RPBE, without dispersion, has the same sign as r²SCAN+rVV10.", "zero_point_term_to_add_eV": {"r²SCAN+rVV10": 0.03}}, {"quantity": "reaction energy before anything leaves", "definition": "The energy of the path's end less that of the reactants apart.", "eV": {"r²SCAN+rVV10": -1.45, "CCSD(T) on a cluster": -1.23, "HSE06-D3(BJ)": -1.25, "rev-vdW-DF2": -1.27, "RPBE": -0.92, "ωB97M-V on a cluster": -1.28}, "agreement": "The slab's 3 methods with dispersion agree on the sign, and span 0.20 eV, or 14% of r²SCAN+rVV10's value. RPBE, without dispersion, has the same sign as r²SCAN+rVV10.", "zero_point_term_to_add_eV": {"r²SCAN+rVV10": 0.17}}, {"quantity": "desorption energy of what leaves", "definition": "The energy of the products apart less that of the path's end. It includes the surface's relaxation afterwards, and no barrier to it was searched for.", "eV": {"r²SCAN+rVV10": 0.8, "CCSD(T) on a cluster": 0.71, "HSE06-D3(BJ)": 0.72, "rev-vdW-DF2": 0.69, "RPBE": 0.11, "ωB97M-V on a cluster": 0.72}, "agreement": "The slab's 3 methods with dispersion agree on the sign, and span 0.11 eV, or 14% of r²SCAN+rVV10's value. RPBE, without dispersion, has the same sign as r²SCAN+rVV10.", "zero_point_term_to_add_eV": {"r²SCAN+rVV10": -0.14}}], "rate_constants": {"about": "log₁₀ of rates in s⁻¹ over one saddle at one site, by harmonic transition-state theory. Each takes its method's energies, and r²SCAN+rVV10's quantum vibrations of the atoms that the zero-point terms cover, with those under 50 cm⁻¹ raised to that. The spread is that of the methods with dispersion. It isn't the whole error, since tunnelling, other paths, anharmonic motion and the other atoms' entropy are left out. None is given where a barrier is too low for the theory, or from a molecule that the method binds by under 3kT. They haven't been checked against measurements, and aren't rates of growth or etching.", "tables": [{"of": "From the adsorbed complex over saddle 2. The molecule can desorb instead, so this doesn't rank gases by how readily they react.", "rates": [{"celsius": 25, "log10_per_second": {"r²SCAN+rVV10": -4.4, "CCSD(T) on a cluster": -7.5, "HSE06-D3(BJ)": -5.4, "rev-vdW-DF2": -3.6, "RPBE": -5.7, "ωB97M-V on a cluster": -4.8}, "spread_in_decades": 3.9}, {"celsius": 250, "log10_per_second": {"r²SCAN+rVV10": 3.0, "CCSD(T) on a cluster": 1.2, "HSE06-D3(BJ)": 2.4, "rev-vdW-DF2": 3.5, "RPBE": 2.2, "ωB97M-V on a cluster": 2.8}, "spread_in_decades": 2.3}, {"celsius": 600, "log10_per_second": {"r²SCAN+rVV10": 6.9, "CCSD(T) on a cluster": 5.8, "HSE06-D3(BJ)": 6.6, "rev-vdW-DF2": 7.2, "RPBE": 6.5, "ωB97M-V on a cluster": 6.8}, "spread_in_decades": 1.4}]}, {"of": "Backwards from the path's end over saddle 2. The molecule can desorb instead, so this doesn't rank gases by how readily they react.", "rates": [{"celsius": 25, "log10_per_second": {"r²SCAN+rVV10": -4.3, "CCSD(T) on a cluster": -6.8, "HSE06-D3(BJ)": -4.4, "rev-vdW-DF2": -2.8, "RPBE": null, "ωB97M-V on a cluster": -4.5}, "spread_in_decades": 4.0}, {"celsius": 250, "log10_per_second": {"r²SCAN+rVV10": 1.8, "CCSD(T) on a cluster": 0.4, "HSE06-D3(BJ)": 1.7, "rev-vdW-DF2": 2.6, "RPBE": null, "ωB97M-V on a cluster": 1.7}, "spread_in_decades": 2.2}, {"celsius": 600, "log10_per_second": {"r²SCAN+rVV10": 4.9, "CCSD(T) on a cluster": 4.1, "HSE06-D3(BJ)": 4.9, "rev-vdW-DF2": 5.4, "RPBE": null, "ωB97M-V on a cluster": 4.8}, "spread_in_decades": 1.3}]}]}, "notes": ["Where two minima follow each other on the path, the saddle between them wasn't located. They can differ in conformation or in bonding.", "A separate search over sites and conformers found no product of this equation alone that lies more than 0.05 eV below this path's."], "states": {"about": "All of these are r²SCAN+rVV10's, unless a key names another method. An atom's number is its place in the cell, and a bonded neighbour is any atom within about 1.3 times the sum of the covalent radii, which at a saddle can be a mere contact. Energies count from the surface before the step, with any arriving gas far away. An imaginary wavenumber is from DFT's curvature along a direction that the optimiser's model gave, so its size is roughly a lower limit. Stiff vibrations are the harmonic ones above 1300 cm⁻¹, of the atoms around the reacting bonds alone. A slab's gap and edges are those of the whole thin slab at its k-points, surface states and underside included, so they aren't the material's own. Where a molecule has no bound empty level, its LUMO is a state of its box. The dipole is the whole cell's, and is positive where its positive end is on top. Bader's charges are from VASP's smooth valence density, in basins that critic2 found, and in tests lay up to 0.23 e from those of our DFT code (about 6% of Si's, and 10% of H's). ", "in_order": [{"state": "the surface before the step", "is": "a minimum", "lengths_Å": {"Ge85–N133": 1.84}, "stiff_vibrations_per_cm": [1520, 3386, 3456, 3561], "bonded_neighbours_Å": {"Ge85": "N99 1.81, N94 1.83, N79 1.83, N133 1.84", "N133": "H139 1.01, H136 1.02, Ge85 1.84"}, "bader_charges_e": {"Ge85": 2.17, "N133": -1.39}, "gap_eV": {"r²SCAN+rVV10": 3.7, "HSE06-D3(BJ)": 4.15}, "band_edges_from_the_vacuum_eV": {"r²SCAN+rVV10": {"highest_filled": -4.27, "lowest_empty": -0.57}, "HSE06-D3(BJ)": {"highest_filled": -4.89, "lowest_empty": -0.75}}, "dipole_e_Å": 0.73}, {"state": "the first arriving gas", "is": "a molecule of HF", "lengths_Å": {"F160–H161": 0.92}, "stiff_vibrations_per_cm": [4055], "bonded_neighbours_Å": {"F160": "H161 0.92", "H161": "F160 0.92"}, "bader_charges_e": {"F160": -0.77, "H161": 0.77}, "homo_lumo_gap_eV": {"r²SCAN+rVV10": 9.72, "HSE06-D3(BJ)": 10.73}}, {"state": "the second arriving gas", "is": "a molecule of H₂O", "lengths_Å": {"O162–H163": 0.96}, "stiff_vibrations_per_cm": [1629, 3778, 3882], "bonded_neighbours_Å": {"O162": "H163 0.96, H164 0.96", "H163": "O162 0.96"}, "bader_charges_e": {"O162": -1.25, "H163": 0.62}, "homo_lumo_gap_eV": {"r²SCAN+rVV10": 7.19, "HSE06-D3(BJ)": 7.95}}, {"state": "the adsorbed complex", "is": "a minimum off the path, the lowest that was found with the gas whole, which may lie at another site", "energy_eV": -1.57, "lengths_Å": {"O162–H161": 3.95, "F160–H161": 1.04, "O162–H163": 0.98, "H161–N152": 1.45, "H164–N144": 1.87}, "stiff_vibrations_per_cm": [1529, 1692, 2006, 3345, 3372, 3380, 3425, 3517], "bonded_neighbours_Å": {"N144": "H145 1.02, H150 1.02, Si90 1.75", "N152": "H158 1.02, H155 1.02, Si92 1.75", "F160": "H161 1.04", "H161": "F160 1.04", "O162": "H164 0.98, H163 0.98", "H163": "O162 0.98", "H164": "O162 0.98"}, "bader_charges_e": {"N144": -1.61, "N152": -1.66, "F160": -0.81, "H161": 0.69, "O162": -1.36, "H163": 0.65, "H164": 0.64, "sum over the atoms from the gas": -0.19}, "gap_eV": {"r²SCAN+rVV10": 4.07, "HSE06-D3(BJ)": 4.63}, "dipole_e_Å": 0.08}, {"state": "the path's start", "is": "a minimum", "energy_eV": -1.33, "lengths_Å": {"Ge85–F160": 4.6, "O162–H161": 1.5, "N133–H163": 1.69, "F160–H161": 0.98, "O162–H163": 1.0, "Ge85–N133": 1.86}}, {"state": "saddle 1", "is": "a saddle", "energy_eV": -1.08, "lengths_Å": {"Ge85–F160": 4.11, "O162–H161": 1.14, "N133–H163": 1.18, "F160–H161": 1.22, "O162–H163": 1.32, "Ge85–N133": 1.92}, "angles_deg": {"H161–F160–Ge85": 78, "N133–Ge85–F160": 50, "F160–H161–O162": 166, "H163–O162–H161": 92, "O162–H163–N133": 167, "Ge85–N133–H163": 127}, "imaginary_wavenumber_per_cm": 464, "bonded_neighbours_Å": {"Ge85": "N94 1.80, N99 1.81, N79 1.81, N133 1.92", "N133": "H136 1.02, H139 1.02, H163 1.18, Ge85 1.92", "F160": "H161 1.22", "H161": "O162 1.14, F160 1.22", "O162": "H164 0.97, H161 1.14", "H163": "N133 1.18"}, "bader_charges_e": {"Ge85": 2.17, "N133": -1.36, "F160": -0.82, "H161": 0.69, "O162": -1.32, "H163": 0.59}, "gap_eV": {"r²SCAN+rVV10": 4.03, "HSE06-D3(BJ)": 4.61}, "dipole_e_Å": 0.12}, {"state": "intermediate 1", "is": "a minimum", "energy_eV": -1.39, "lengths_Å": {"Ge85–F160": 3.65, "O162–H161": 0.98, "N133–H163": 1.02, "F160–H161": 1.81, "O162–H163": 2.38, "Ge85–N133": 1.9}, "other_bonds_since_the_reactants": "H136–F160 formed"}, {"state": "saddle 2", "is": "a saddle", "energy_eV": -0.64, "lengths_Å": {"Ge85–F160": 2.46, "O162–H161": 0.98, "N133–H163": 1.04, "F160–H161": 1.67, "O162–H163": 2.77, "Ge85–N133": 1.97}, "angles_deg": {"H161–F160–Ge85": 126, "N133–Ge85–F160": 65, "F160–H161–O162": 164, "H163–O162–H161": 68, "O162–H163–N133": 100, "Ge85–N133–H163": 104}, "bonded_neighbours_Å": {"Ge85": "N94 1.82, N99 1.82, N79 1.85, N133 1.97", "N133": "H136 1.02, H139 1.03, H163 1.04, Ge85 1.97", "F160": "none", "H161": "O162 0.98", "O162": "H164 0.97, H161 0.98", "H163": "N133 1.04"}, "bader_charges_e": {"Ge85": 2.18, "N133": -1.37, "F160": -0.82, "H161": 0.67, "O162": -1.34, "H163": 0.53}, "gap_eV": {"r²SCAN+rVV10": 3.95, "HSE06-D3(BJ)": 4.59}, "dipole_e_Å": 0.14}, {"state": "intermediate 2", "is": "a minimum", "energy_eV": -0.79, "lengths_Å": {"Ge85–F160": 1.92, "O162–H161": 0.97, "N133–H163": 1.03, "F160–H161": 1.8, "O162–H163": 2.91, "Ge85–N133": 2.09}}, {"state": "intermediate 3", "is": "a minimum", "energy_eV": -0.79, "lengths_Å": {"Ge85–F160": 1.91, "O162–H161": 0.97, "N133–H163": 1.02, "F160–H161": 1.85, "O162–H163": 2.22, "Ge85–N133": 2.13}}, {"state": "saddle 3", "is": "a saddle", "energy_eV": -0.74, "lengths_Å": {"Ge85–F160": 1.83, "O162–H161": 0.97, "N133–H163": 1.02, "F160–H161": 1.92, "O162–H163": 2.29, "Ge85–N133": 2.43}, "angles_deg": {"H161–F160–Ge85": 152, "N133–Ge85–F160": 68, "F160–H161–O162": 142, "H163–O162–H161": 69, "O162–H163–N133": 161, "Ge85–N133–H163": 108}, "bonded_neighbours_Å": {"Ge85": "N99 1.83, N94 1.84, N79 1.85, N133 2.43, F160 1.83", "N133": "H136 1.02, H163 1.02, H139 1.02, Ge85 2.43", "F160": "Ge85 1.83", "H161": "O162 0.97", "O162": "H161 0.97, H164 0.99", "H163": "N133 1.02"}, "bader_charges_e": {"Ge85": 2.27, "N133": -1.29, "F160": -0.77, "H161": 0.64, "O162": -1.32, "H163": 0.47}, "gap_eV": {"r²SCAN+rVV10": 3.7, "HSE06-D3(BJ)": 4.23}, "dipole_e_Å": 0.48}, {"state": "the path's end", "is": "a minimum", "energy_eV": -1.45, "lengths_Å": {"Ge85–F160": 1.77, "O162–H161": 0.96, "N133–H163": 1.02, "F160–H161": 2.01, "O162–H163": 2.23, "Ge85–N133": 4.16}, "bonded_neighbours_Å": {"Ge85": "F160 1.77, N99 1.79, N94 1.80, N79 1.81", "N133": "H139 1.02, H136 1.02, H163 1.02", "F160": "Ge85 1.77", "H161": "O162 0.96", "O162": "H161 0.96, H164 0.98", "H163": "N133 1.02"}, "bader_charges_e": {"Ge85": 2.27, "N133": -1.29, "F160": -0.76, "H161": 0.63, "O162": -1.32, "H163": 0.46}, "gap_eV": {"r²SCAN+rVV10": 3.95, "HSE06-D3(BJ)": 4.45}, "dipole_e_Å": 0.33}, {"state": "the surface after the step", "is": "a minimum", "lengths_Å": {"Ge85–F160": 1.76}, "stiff_vibrations_per_cm": [3378], "bonded_neighbours_Å": {"Ge85": "F160 1.76, N99 1.80, N94 1.81, N79 1.81", "F160": "Ge85 1.76"}, "bader_charges_e": {"Ge85": 2.28, "F160": -0.75}, "gap_eV": {"r²SCAN+rVV10": 3.89, "HSE06-D3(BJ)": 4.39}, "band_edges_from_the_vacuum_eV": {"r²SCAN+rVV10": {"highest_filled": -4.49, "lowest_empty": -0.6}, "HSE06-D3(BJ)": {"highest_filled": -5.09, "lowest_empty": -0.7}}, "dipole_e_Å": 0.54}, {"state": "the first leaving gas", "is": "a molecule of H₂O", "lengths_Å": {"O162–H161": 0.96}, "stiff_vibrations_per_cm": [1635, 3779, 3882], "bonded_neighbours_Å": {"H161": "O162 0.96", "O162": "H164 0.96, H161 0.96"}, "bader_charges_e": {"H161": 0.62, "O162": -1.24}, "homo_lumo_gap_eV": {"r²SCAN+rVV10": 7.2, "HSE06-D3(BJ)": 7.96}}, {"state": "the second leaving gas", "is": "a molecule of NH₃", "lengths_Å": {"N133–H163": 1.01}, "stiff_vibrations_per_cm": [1663, 1665, 3450, 3570, 3576], "bonded_neighbours_Å": {"N133": "H136 1.01, H139 1.01, H163 1.01", "H163": "N133 1.01"}, "bader_charges_e": {"N133": -1.23, "H163": 0.41}, "homo_lumo_gap_eV": {"r²SCAN+rVV10": 6.21, "HSE06-D3(BJ)": 6.75}}]}, "structures": {"about": "Positions in Å of the reacting groups and the atoms that hold them, with the vacuum along +z. The minima and saddles are r²SCAN+rVV10's. The slab is periodic in its plane, so two bonded atoms may be printed a cell apart.", "the path's start": "N79 1.96 1.34 11.51; Ge85 1.54 2.19 13.07; N94 2.23 3.86 13.25; N99 -0.25 2.43 12.98; N133 1.91 1.25 14.64; H136 1.69 1.89 15.41; H139 1.25 0.47 14.68; F160 4.77 2.22 16.34; H161 4.57 1.27 16.19; O162 3.93 -0.04 15.85; H163 3.20 0.38 15.30; H164 4.27 -0.79 15.32", "saddle 1": "N79 1.96 1.33 11.50; Ge85 1.56 2.22 13.02; N94 2.23 3.87 13.25; N99 -0.24 2.43 12.98; N133 1.77 1.22 14.64; H136 1.53 1.86 15.40; H139 1.06 0.48 14.60; F160 4.55 2.32 15.83; H161 4.25 1.14 15.82; O162 3.75 0.13 15.70; H163 2.75 0.67 15.01; H164 4.29 -0.50 15.20", "saddle 2": "N79 1.92 1.31 11.58; Ge85 1.48 2.16 13.17; N94 2.21 3.82 13.27; N99 -0.28 2.58 12.94; N133 0.97 0.84 14.54; H136 1.47 1.03 15.41; H139 -0.05 0.80 14.64; F160 3.22 1.66 14.83; H161 3.39 0.24 15.69; O162 3.22 -0.64 16.11; H163 1.33 -0.05 14.17; H164 3.72 -1.26 15.55", "saddle 3": "N79 1.96 1.35 11.54; Ge85 1.55 2.12 13.18; N94 2.23 3.82 13.29; N99 -0.23 2.45 12.97; N133 0.69 1.24 15.28; H136 0.65 1.95 16.01; H139 -0.25 0.87 15.16; F160 2.85 1.27 14.15; H161 3.43 0.14 15.59; O162 3.22 -0.69 16.04; H163 1.31 0.50 15.59; H164 3.65 -1.38 15.48", "the path's end": "N79 2.00 1.36 11.49; Ge85 1.56 2.24 13.00; N94 2.22 3.90 13.24; N99 -0.23 2.36 13.00; N133 0.23 0.28 16.42; H136 0.61 1.18 16.14; H139 -0.02 0.37 17.40; F160 2.16 1.39 14.43; H161 3.14 0.12 15.64; O162 3.19 -0.75 16.05; H163 1.03 -0.35 16.38; H164 3.68 -1.32 15.41"}, "run_times": ["search for the step's paths with the learned potential PET-MAD and D3(BJ) (164 atoms): 7,668 s on 16 vCPUs (Intel Xeon).", "starts for a second search with the learned potential PET-MAD and D3(BJ) (164 atoms): 606 s on 8 vCPUs (AMD EPYC).", "searches for saddles and their ends with a learned potential, and not DFT (164 atoms): 164 s on one shared H100.", "single points on a second search's paths with the learned potential PET-MAD and D3(BJ) (164 atoms): 153 s on 4 vCPUs (AMD EPYC).", "search for the lowest product with the learned potential PET-MAD and D3(BJ), 2 runs (161 to 164 atoms): 394 to 524 s each on 16 vCPUs (AMD EPYC).", "first guesses at the step's saddles with the learned potential PET-MAD and D3(BJ) (161 atoms): 507 s on 16 vCPUs (AMD EPYC).", "relaxations with a learned potential, and not DFT (157 atoms): 25 s on one shared H100.", "checks of the proposed structures with the learned potential PET-MAD and D3(BJ) (161 atoms): 79 s on 8 vCPUs (AMD EPYC).", "search for adsorbed complexes with the learned potential PET-MAD and D3(BJ), 3 runs (164 atoms): 903 to 1,408 s each on 16 vCPUs (AMD EPYC, Intel Xeon).", "single points of a molecule or a capped cluster in HSE06-D3(BJ), ωB97M-V, r²SCAN+rVV10, in a triple-zeta basis, in PySCF, 11 runs (2 to 18 atoms): 7 to 153 s each on 8 vCPUs (AMD EPYC, Intel Xeon).", "CCSD(T) of a molecule or a capped cluster in a triple-zeta basis, with MP2 in a quadruple-zeta one, in PySCF, 6 runs (2 to 13 atoms): 6 to 152 s each on 8 vCPUs (AMD EPYC, Intel Xeon).", "CCSD(T) of a molecule or a capped cluster in a triple-zeta basis, with MP2 in a quadruple-zeta one, in PySCF, 5 runs (18 atoms): 440 to 497 s each on 16 vCPUs (AMD EPYC, Intel Xeon)."]}